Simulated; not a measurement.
{"material": "amorphous Hf₉₄Mg₆ oxide", "nominal_atomic_percent": {"Hf": 31.97, "Mg": 2.04, "O": 65.99}, "how_its_cells_were_made": "The learned potential PET-MAD-S 1.6 cooled 6 melts of about 100 atoms (starting temperature 4200 to 4500 K) at 93 to 300 K/ps, with its pressure corrected to DFT's, to 45% of their starting temperature, and then to 300 K in a few ps. VASP, in r²SCAN+rVV10 without spin, then relaxed each glass's atoms and volume at 0 K. Springs kept the hot anions from pairing. So fast a quench leaves more disorder than a real glass has, and the composition may really crystallise or unmix.", "cell": "Number 6 of 6. One cell's values scatter about the glass's.", "atoms_in_the_cell": {"Hf": 32, "Mg": 2, "O": 66}, "structure": {"method": "A learned potential's quench, last relaxed in r²SCAN+rVV10 by our DFT code.", "cubic_cell_side_angstrom": 10.665, "positions_angstrom": {"Hf": [[1.97, 6.33, 8.56], [10.35, 3.54, 9.91], [9.56, 9.02, 0.73], [1.44, 0.84, 0.03], [8.83, 6.82, 8.78], [6.29, 0.07, 4.02], [7.3, 1.83, 1.55], [6.94, 3.34, 4.4], [4.47, 4.67, 6.95], [4.57, 7.3, 4.17], [6.48, 9.16, 6.98], [4.61, 9.52, 1.35], [1.74, 9.73, 3.02], [2.18, 6.69, 1.16], [0.3, 9.33, 7.98], [2.18, 4.58, 3.76], [2.84, 3.82, 10.3], [5.25, 6.63, 9.71], [3.52, 9.22, 8.71], [8.46, 0.81, 9.62], [3.73, 1.95, 2.61], [7.61, 6.22, 5.82], [7.19, 3.97, 9.54], [1.62, 7.28, 5.47], [10.13, 6.51, 2.9], [4.76, 1.56, 9.32], [10.36, 4.43, 6.15], [8.45, 1.31, 6.64], [7.27, 6.92, 1.64], [0.91, 1.64, 4.81], [3.85, 0.93, 5.87], [9.59, 9.15, 4.93]], "Mg": [[5.14, 4.76, 1.82], [1.99, 2.75, 7.47]], "O": [[0.04, 8.24, 6.26], [6.42, 5.31, 0.3], [6.75, 5.81, 8.49], [5.92, 7.48, 5.72], [7.77, 1.45, 3.45], [9.52, 9.68, 9.39], [8.63, 5.6, 2.06], [4.32, 0.28, 7.78], [7.38, 0.06, 8.01], [9.03, 5.58, 7.11], [2.83, 0.4, 1.56], [3.38, 5.83, 5.4], [2.27, 8.29, 7.38], [4.21, 2.66, 0.65], [0.09, 7.46, 8.86], [8.04, 7.92, 7.21], [2.76, 4.36, 8.35], [8.32, 2.53, 8.29], [1.72, 10.13, 9.22], [1.02, 5.25, 2.19], [10.41, 1.43, 9.69], [6.57, 1.78, 10.2], [0.45, 5.7, 4.57], [8.79, 7.23, 4.58], [8.2, 7.61, 10.53], [3.02, 7.68, 9.97], [1.87, 1.0, 6.46], [3.83, 5.48, 0.36], [3.93, 3.89, 3.07], [8.6, 8.35, 2.36], [1.75, 2.6, 3.18], [2.74, 0.5, 4.11], [9.85, 2.4, 5.62], [2.76, 1.95, 9.28], [0.21, 3.55, 8.01], [8.6, 2.84, 0.28], [0.53, 8.17, 3.77], [5.59, 7.94, 0.61], [1.29, 5.32, 10.22], [3.89, 2.8, 6.53], [6.83, 1.92, 5.8], [8.28, 0.08, 0.82], [6.5, 3.44, 2.43], [2.9, 8.57, 1.79], [5.88, 6.27, 2.99], [5.42, 8.44, 8.53], [4.98, 1.68, 4.22], [0.46, 10.24, 1.3], [8.99, 5.01, 9.66], [9.89, 10.5, 6.69], [5.6, 0.62, 2.0], [5.22, 10.11, 5.63], [5.32, 3.54, 8.7], [0.05, 10.63, 4.01], [2.95, 8.54, 4.55], [4.42, 10.4, 10.22], [4.07, 6.3, 8.09], [1.25, 2.88, 0.45], [3.1, 6.35, 2.95], [5.46, 9.01, 3.19], [6.05, 4.71, 5.66], [7.76, 10.01, 5.28], [0.27, 7.53, 1.21], [8.49, 4.51, 4.85], [1.51, 3.54, 5.52], [1.1, 5.87, 6.9]]}}, "density": {"method": "The volume that VASP's r²SCAN+rVV10 gave after the learned potential's quench.", "known_error": "It was 4% from the measured density (root mean square) in 45 oxide glasses and dense films.", "g_per_cm3": 9.33}, "thermal_conductivity": {"method": "Calculated by the harmonic theory of Allen and Feldman, in r²SCAN+rVV10 without spin, by our plane-wave PAW DFT code. That relaxed the cell's atoms again at its volume, to 0.003 eV/Å, and found its force constants by perturbation theory, at 500 eV and Γ. They were interpolated to 4×4×4 wavevectors, with the long-ranged forces of the Born charges. A mode's diffusivity sums its couplings to the others by the heat flux, and we gave that sum's delta function a Gaussian's standard deviation of 1.2 meV, which is four spacings of the lower half of the modes. The modes have Bose–Einstein statistics, and the structure is frozen at every temperature. Anharmonicity, the long free paths of sound waves, any electrons' heat and a film's interfaces are left out.", "known_error": "It usually reads low, and it failed its check on films. For about 55 bulk oxide glasses at room temperature, it gave a median 0.8 of the measured value, and 0.65 to 1.1 for eight in ten. About a quarter of those were measured as diffusivities, which we multiplied by our own heat capacities. For 19 oxide and nitride films the median was 0.8 too, but that range was 0.5 to 1.6, and it predicted the changes between one laboratory's films no better than assuming none. In–Zn and In–Ga–Zn oxides read 0.45 to 0.75, and no oxide of Hf or Zr could be checked. Other temperatures are nearly unchecked, and the cold values can be much lower still, as Si₃N₄'s was at 100 K.", "cautions": ["Some of these results are doubtful; see the notes after them."], "at_300_k_w_per_m_k": 0.817, "along_x_y_and_z_at_300_k_w_per_m_k": [0.784, 0.863, 0.805], "by_temperature_w_per_m_k": {"100 K": 0.4, "150 K": 0.554, "200 K": 0.671, "250 K": 0.757, "300 K": 0.817, "400 K": 0.893, "500 K": 0.935, "600 K": 0.96}, "notes_on_the_results": {"cautions": ["In this cell, the Bragg reflections are near or over our limit for a glass, so there may be some crystalline order."]}}, "dielectric_response": {"method": "Perturbation theory in r²SCAN+rVV10 by our DFT code, on a shifted 2×2×2 mesh, with the ions' part from the harmonic modes at Γ. One soft mode can dominate that part in a cell.", "known_error": "These weren't themselves checked against measurements. In 356 oxide cells both constants were a median 2% above those of a method in VASP, whose static constant erred by about 25% against measured oxides. That one was 1.6 to 1.8 times too high for five of nine films with much La or Zr, and only 0.4 to 0.6 of the four highest measured constants, those of Nb₂O₅, SrTa₂O₆, LaLuO₃ and a bismuth borate.", "electronic_dielectric_constant": 4.34, "static_dielectric_constant": 19.7, "mean_born_charges_e": {"Hf": 5.0, "Mg": 2.16, "O": -2.49}}, "notes_on_the_results": {"remarks": ["1 of the 6 melts showed Bragg peaks at first, and ended amorphous only when cooled again, faster."]}, "run_times": ["r²SCAN+rVV10 relaxation, perturbation theory with a field and Allen–Feldman sums in our DFT code (100 atoms): 859 s on 16 vCPUs (AMD EPYC)."]}